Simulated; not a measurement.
{"series": "Rh(111) | 4 atomic planes of Ta(110) | another conductor", "what_changes": "that conductor, and with it the match of the lattices", "about": "These values are gathered from the members' own records, and the series may have further members that aren't given here. A pair of members is compared in the methods that have both. The methods disagree on it if two put it in opposite orders, each by more than any stated margin, and it's otherwise too close to tell if one is within that margin. Signs are counted likewise. A percentage is null where the mean size is within the margin. Agreement between methods doesn't show that they're right.", "quantities": [{"quantity": "the specific resistance at 300 K, in fΩ m²", "methods_and_checks": ["Landauer transmission at zero bias between perfect leads, by plane-wave DFT, with every method on one structure. The value is 1/G − (1/G₁ + 1/G₂)/2, where G₁ and G₂ are the ballistic conductances of the two leads alone. This method missed its lab check. On sharp joins of 27 pairs of elemental metals, the main method differed from the resistances measured in cold, mostly sputtered multilayers by a factor of 1.8 on average, with 16 too high, and several off by over threefold. A magnet counted by a quarter of the sum of its two spins' resistances. Without the 4 pairs that mix most in those samples the mean factor was 1.6. Where two pairs' measurements differ by over 75%, it ordered them rightly 83% of the time. Through a layer of h-BN it was many orders of magnitude under the one measurement, whose transferred sheet may not have been in clean contact. We found no usable measurement for a conducting liner, a residue or a compound's join."], "members": [{"member": "Rh(111)", "note": "11:9:11 cells of Rh:Ta:Rh, with their closest rows 5° apart and strains of up to 0.4%.", "r²SCAN": 1.49, "PBEsol": 1.41, "LAK": 1.57}, {"member": "Ru(0001)", "note": "11:9:11 cells of Ru:Ta:Rh, with their closest rows 5° apart and strains of up to 0.3%.", "r²SCAN": 1.68, "PBEsol": 1.6, "LAK": 1.72}], "agreement": {"margin": 0.02, "all methods": {"on_each_member's_sign": {"agree": 2, "disagree": 0}, "on_each_pair's_order": {"agree": 1, "disagree": 0}}, "PBEsol against r²SCAN": {"on_each_member's_sign": {"agree": 2, "disagree": 0}, "on_each_pair's_order": {"agree": 1, "disagree": 0}, "mean_difference": -0.08, "mean_absolute_difference_as_percent_of_the_mean_size": 5.0, "mean_absolute_difference_in_changes_between_members_as_percent_of_their_mean_size": 0.0}, "LAK against r²SCAN": {"on_each_member's_sign": {"agree": 2, "disagree": 0}, "on_each_pair's_order": {"agree": 1, "disagree": 0}, "mean_difference": 0.06, "mean_absolute_difference_as_percent_of_the_mean_size": 3.8, "mean_absolute_difference_in_changes_between_members_as_percent_of_their_mean_size": 21.1}}}, {"quantity": "the work of adhesion (the least, where several interfaces were parted), in J/m²", "methods_and_checks": ["Plane-wave DFT, at 0 K, with the other methods as single points. Works of adhesion missed our lab check, on 12 similar pairs, nearly all with Cu. Clean cells at 0 K differed from the measurements, most of which were made hot, by 99% of their size on average (10 too high)."], "members": [{"member": "Rh(111)", "note": "11:9:11 cells of Rh:Ta:Rh, with their closest rows 5° apart and strains of up to 0.4%.", "r²SCAN": 5.61, "PBEsol": 5.74, "RPBE": 4.79}, {"member": "Ru(0001)", "note": "11:9:11 cells of Ru:Ta:Rh, with their closest rows 5° apart and strains of up to 0.3%.", "r²SCAN": 5.36, "PBEsol": 5.5, "RPBE": 4.6}], "agreement": {"margin": 0.05, "all methods": {"on_each_member's_sign": {"agree": 2, "disagree": 0}, "on_each_pair's_order": {"agree": 1, "disagree": 0}}, "PBEsol against r²SCAN": {"on_each_member's_sign": {"agree": 2, "disagree": 0}, "on_each_pair's_order": {"agree": 1, "disagree": 0}, "mean_difference": 0.135, "mean_absolute_difference_as_percent_of_the_mean_size": 2.5, "mean_absolute_difference_in_changes_between_members_as_percent_of_their_mean_size": 4.0}, "RPBE against r²SCAN": {"on_each_member's_sign": {"agree": 2, "disagree": 0}, "on_each_pair's_order": {"agree": 1, "disagree": 0}, "mean_difference": -0.79, "mean_absolute_difference_as_percent_of_the_mean_size": 14.4, "mean_absolute_difference_in_changes_between_members_as_percent_of_their_mean_size": 24.0}}}]}